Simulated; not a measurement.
{"title": "On α-AlF₃(01-12) at its fivefold site, one Al atom takes 1 H in exchange for the surface's halide", "sort": "ligand exchange", "process": "A model of a step in thermal atomic layer etching. Materials and reagents are varied systematically, so this pair needn't be a known or workable etch.", "surface": "α-AlF₃(01-12) at its fivefold site. The reacting atom is one of the top Al atoms, chosen for its low coordination. It starts with 5 F as neighbours, of which no F is terminal.", "notation": "Each energy is that of its equation's right side less the left, so it's negative where energy is released. What isn't in square brackets is a gas.", "series": [{"series": "On fluorides and fluorinated surfaces, a metal atom takes 1 H in exchange for the surface's halide", "what_changes": "the surface", "here": "α-AlF₃(01-12) at its fivefold site"}, {"series": "On surfaces of AlF₃, a metal atom takes 1 H in exchange for the surface's halide", "what_changes": "the face or the site", "here": "α-AlF₃(01-12) at its fivefold site"}, {"series": "On the fivefold site of the (01-12) face of a trifluoride of corner-sharing octahedra, a metal atom takes 1 H in exchange for the surface's halide", "what_changes": "the compound", "here": "AlF₃"}, {"series": "On α-AlF₃(01-12) at its fivefold site, one Al atom takes 1 of an anionic ligand in exchange for the surface's halide", "what_changes": "the ligand", "here": "H"}, {"series": "On α-AlF₃(01-12) at its fivefold site, one Al atom takes one H after another", "what_changes": "their number", "here": 1}], "method": {"slab": "The slab was cut from the crystal, at r²SCAN+rVV10's lattice, as a stoichiometric and nonpolar one whose ending the learned potential PET-MAD chose. Both its sides were relaxed in r²SCAN+rVV10 before its lowest atoms were held. For this record DFT relaxed all but the 56 held atoms of the slab's 192 (Al₄₈F₁₄₄), in a periodic cell of 13.87 by 13.87 Å at 88° (1.92 nm²) that is 30 Å high.", "dft": "Plane-wave PAW DFT in our DFT code, with a cutoff of 570 eV (around which the plane waves fade out), the Γ point alone, Gaussian smearing of 0.02 eV and a dipole correction. Each gas is one molecule in a box, at the same cutoff. Structures were converged on r²SCAN+rVV10's own forces, to 0.03 eV/Å unless a doubt says otherwise, by our optimiser, in which a learned potential only chooses the next point. Each energy is then a single point with a search for lower electronic states, magnetic ones included. The values in HSE06-D3(BJ), rev-vdW-DF2, RPBE and ωB97M-V are such single points on r²SCAN+rVV10's structures, and not those methods' own minima or saddles. RPBE has no dispersion term, so can put a state that dispersion binds, as it does a large adsorbed molecule, far too high.", "search": "Each changed surface was searched with the potential PET-MAD-S 1.6, learned from r²SCAN without spin, with D3(BJ) added, in 144 to 576 relaxations from random starts, short hot dynamics, ligands placed anew and hops of anions. Only forms in which every ligand is whole and bonded to the reacting atom, and no other metal atom has moved by over 1.6 Å, were counted. Those counts include a deeper search, from new starts and with more moves of anions, for the surface without its Al atom and 3 F. The vacancy was also searched without the limit on moves. More starts were then made from these states' forms and their relatives' (with other ligands, or more or fewer, on this slab or a like one), and most were first relaxed and ranked with a second learned potential. Such a start led DFT to the given form of [the surface without its Al atom and 3 F, with its other metal atoms free to change sites]. This record's counts and times leave out that ranking, and the starts that weren't kept. Molecules' shapes and spins were searched with the learned potential OrbMol-v2. DFT relaxed the lowest one or few of each, and its own lowest is given. A lower form may exist.", "crystal": "The bulk crystal is AlF₃ in the space group R-3c, relaxed in r²SCAN+rVV10, with a 5×5×5 mesh of k-points."}, "known_errors": ["This sort missed our check against the temperatures at which chlorosilanes and TiCl₄ begin to etch fluoride powders, which tests only an order. Over 17 cases, the energy of an atom's whole removal from one flat face in r²SCAN+rVV10 put 28 of 38 like pairs (74%) in the measured order, where the mark was 75% and chance gives 50%. Those cases rest on seven slabs, and no other ligand or sort of surface was tested.", "A search with twice the effort and another seed led DFT to a form of one of the changed surfaces over 0.1 eV lower in 11 of 46 repeated cases (by up to 1.33 eV). Those repeats were made without any deeper search. On halides, slabs with 1.5 to 2.1 times the atoms changed 12 cases' energies by 0.076 eV on average (2.1% of their mean size), and by at most 0.22. VASP, on the same structures and where it found the same total moments, changed 26 cases' energies by 0.035 eV on average (1.3% of their mean size), and by at most 0.18. A finer k-mesh changed 24 cases' energies by 0.007 eV on average (0.2% of their mean size), and by at most 0.08.", "With two or more ligands on the atom, one search alone can miss a far lower form. ", "Molecules and crystals passed our check of the changes between like cases, against measured or tabulated enthalpies, which include the vibrations that these energies lack. r²SCAN+rVV10's mean errors, with their shares of the enthalpies' mean size, were 0.17 eV (5%) for 19 sublimations of halides, 0.10 eV (9%) for 13 gaseous dimers and adducts, 0.31 eV (33%) for 9 gas reactions that each exchange two to four F for Cl (half of it from InF₃ alone) and 0.33 eV (35%) for 4 reactions that form gaseous acetylacetonates. In the first two groups its values mostly lie above the enthalpies. On r²SCAN+rVV10's structures the four shares were 4, 8, 50 and 52% in HSE06-D3(BJ); 11, 10, 39 and 46% in rev-vdW-DF2; 43, 42, 41 and 53% in RPBE; 4, 5, 35 and 24% in ωB97M-V.", "Energies are electronic ones, extrapolated to no smearing, with no zero-point, thermal or entropy terms and no spin–orbit coupling. They hold for this slab and coverage, and the slab's size wasn't varied for this case.", "These are differences between minima. No barrier was calculated, nor any decomposition of the ligands, and each gas is the one written molecule, though some would condense or form larger ones."], "values": [{"quantity": "energy to take up the last ligand from its acid", "definition": "[the starting surface] + H₂ → [the surface with 1 H on its Al atom and 1 F fewer] + HF", "eV": {"r²SCAN+rVV10": 2.39, "HSE06-D3(BJ)": 2.1, "rev-vdW-DF2": 2.15, "RPBE": 1.84, "ωB97M-V": 2.28}, "agreement": "The 4 methods with dispersion agree on the sign, and span 0.29 eV, or 12% of r²SCAN+rVV10's value. RPBE, without dispersion, has the same sign as r²SCAN+rVV10."}, {"quantity": "energy for the atom to leave with its ligands", "definition": "[the surface with 1 H on its Al atom and 1 F fewer] → [the surface without its Al atom and 3 F] + AlHF₂", "eV": {"r²SCAN+rVV10": 4.93, "HSE06-D3(BJ)": 4.57, "rev-vdW-DF2": 4.13, "RPBE": 2.82, "ωB97M-V": 4.69}, "agreement": "The 4 methods with dispersion agree on the sign, and span 0.80 eV, or 16% of r²SCAN+rVV10's value. RPBE, without dispersion, has the same sign as r²SCAN+rVV10."}, {"quantity": "energy for the atom to leave as its plain halide", "definition": "[the starting surface] → [the surface without its Al atom and 3 F] + AlF₃", "eV": {"r²SCAN+rVV10": 5.7, "HSE06-D3(BJ)": 5.23, "rev-vdW-DF2": 4.76, "RPBE": 3.24, "ωB97M-V": 5.46}, "agreement": "The 4 methods with dispersion agree on the sign, and span 0.94 eV, or 16% of r²SCAN+rVV10's value. RPBE, without dispersion, has the same sign as r²SCAN+rVV10."}, {"quantity": "energy of the whole removal from this site", "definition": "[the starting surface] + H₂ → [the surface without its Al atom and 3 F] + AlHF₂ + HF", "eV": {"r²SCAN+rVV10": 7.32, "HSE06-D3(BJ)": 6.67, "rev-vdW-DF2": 6.28, "RPBE": 4.66, "ωB97M-V": 6.97}, "agreement": "The 4 methods with dispersion agree on the sign, and span 1.04 eV, or 14% of r²SCAN+rVV10's value. RPBE, without dispersion, has the same sign as r²SCAN+rVV10."}, {"quantity": "energy of the vacancy's healing", "definition": "[the surface without its Al atom and 3 F] → [the surface without its Al atom and 3 F, with its other metal atoms free to change sites]", "eV": {"r²SCAN+rVV10": -0.71, "HSE06-D3(BJ)": -0.54, "rev-vdW-DF2": -0.72, "RPBE": -0.78, "ωB97M-V": -0.74}, "agreement": "The 4 methods with dispersion agree on the sign, and span 0.20 eV, or 28% of r²SCAN+rVV10's value. RPBE, without dispersion, has the same sign as r²SCAN+rVV10."}, {"quantity": "energy of the whole removal from the bulk crystal", "definition": "[one Al atom's share of the bulk crystal] + H₂ → AlHF₂ + HF", "eV": {"r²SCAN+rVV10": 5.05, "HSE06-D3(BJ)": 4.58, "rev-vdW-DF2": 4.35, "RPBE": 3.24, "ωB97M-V": 4.76}, "agreement": "The 4 methods with dispersion agree on the sign, and span 0.70 eV, or 14% of r²SCAN+rVV10's value. RPBE, without dispersion, has the same sign as r²SCAN+rVV10."}, {"quantity": "dimerisation energy of the product", "definition": "2 AlHF₂ → (AlHF₂)₂", "eV": {"r²SCAN+rVV10": -2.13, "HSE06-D3(BJ)": -1.97, "rev-vdW-DF2": -1.81, "RPBE": -1.52, "ωB97M-V": -2.0}, "agreement": "The 4 methods with dispersion agree on the sign, and span 0.32 eV, or 15% of r²SCAN+rVV10's value. RPBE, without dispersion, has the same sign as r²SCAN+rVV10."}, {"quantity": "energy to take up the last ligand from another reagent", "definition": "[the starting surface] + SiH₄ → [the surface with 1 H on its Al atom and 1 F fewer] + SiH₃F", "eV": {"r²SCAN+rVV10": 1.23, "HSE06-D3(BJ)": 1.1, "rev-vdW-DF2": 1.05, "RPBE": 0.87, "ωB97M-V": 1.18}, "agreement": "The 4 methods with dispersion agree on the sign, and span 0.18 eV, or 15% of r²SCAN+rVV10's value. RPBE, without dispersion, has the same sign as r²SCAN+rVV10."}, {"quantity": "energy of the whole removal from this site by that reagent", "definition": "[the starting surface] + SiH₄ → [the surface without its Al atom and 3 F] + AlHF₂ + SiH₃F", "eV": {"r²SCAN+rVV10": 6.16, "HSE06-D3(BJ)": 5.68, "rev-vdW-DF2": 5.17, "RPBE": 3.69, "ωB97M-V": 5.87}, "agreement": "The 4 methods with dispersion agree on the sign, and span 0.99 eV, or 16% of r²SCAN+rVV10's value. RPBE, without dispersion, has the same sign as r²SCAN+rVV10."}], "notes": ["In the search for the surface with 1 H on its Al atom and 1 F fewer, the learned potential met a form 0.50 eV below its own lowest, in which a ligand was no longer bonded to the reacting atom, and which DFT didn't calculate. That form was passed over, so the state may be metastable.", "The energies of leaving and removal are to the vacancy at the atom's own site. Adding the energy of healing gives them once its neighbours have moved."], "states": {"about": "All of these are r²SCAN+rVV10's, unless a key names another method. An atom's number is its place in the cell, and a bonded neighbour is any atom within about 1.3 times the sum of the covalent radii. A slab's gap and edges are those of the whole thin slab at its k-points, surface states and underside included, so they aren't the material's own. Where a molecule has no bound empty level, its LUMO is a state of its box. The dipole is the whole cell's, and is positive where its positive end is on top. Numbers differ from state to state. Positions are those of the reacting atom, its ligands and their bonded neighbours, or of the atoms around a vacancy, with the vacuum along +z.", "each": [{"state": "the starting surface", "formula": "Al₄₈F₁₄₄", "bonded_neighbours_Å": {"Al16": "F102 1.73, F103 1.75, F101 1.76, F100 1.76, F104 1.76"}, "bonds_that_tie_it_to_the_surface_Å": {"Al16": [1.73, 1.75, 1.76, 1.76, 1.76]}, "bader_charges_e": {"Al16": 2.66}, "gap_eV": {"r²SCAN+rVV10": 6.76, "HSE06-D3(BJ)": 8.2}, "band_edges_from_the_vacuum_eV": {"r²SCAN+rVV10": {"highest_filled": -10.18, "lowest_empty": -3.42}, "HSE06-D3(BJ)": {"highest_filled": -11.37, "lowest_empty": -3.17}}, "dipole_e_Å": 0.0, "positions_Å": "Al16 10.92 3.88 14.53; F100 12.66 4.09 14.42; F101 10.80 5.52 15.13; F102 10.51 4.20 12.88; F103 9.29 3.56 15.10; F104 11.20 2.14 14.41"}, {"state": "the surface with 1 H on its Al atom and 1 F fewer", "formula": "Al₄₈HF₁₄₃", "other_starts_relaxed_by_dft_lie_higher_by_eV": [0.3, 0.37, 0.5], "bonded_neighbours_Å": {"Al16": "H192 1.66, F101 1.74, F100 1.77, F102 1.77, F103 1.77"}, "bonds_that_tie_it_to_the_surface_Å": {"Al16": [1.74, 1.77, 1.77, 1.77]}, "ligands'_bonds_to_metal_atoms_Å": ["H: H192–Al16 1.66, H192–Al45 1.82"], "rise_from_its_starting_place_Å": 0.0, "bader_charges_e": {"Al16": 2.61, "H192": -0.77}, "gap_eV": {"r²SCAN+rVV10": 6.62, "HSE06-D3(BJ)": 7.79}, "band_edges_from_the_vacuum_eV": {"r²SCAN+rVV10": {"highest_filled": -10.0, "lowest_empty": -3.37}, "HSE06-D3(BJ)": {"highest_filled": -10.92, "lowest_empty": -3.13}}, "dipole_e_Å": 0.01, "positions_Å": "Al16 11.00 3.87 14.53; Al45 14.40 3.85 14.91; F100 10.85 5.53 15.13; F101 10.55 4.21 12.88; F102 9.34 3.56 15.08; F103 11.24 2.12 14.38; H192 12.64 4.04 14.47"}, {"state": "H₂", "formula": "H₂", "bonded_neighbours_Å": {"H1": "H2 0.74"}, "bader_charges_e": {"H1": 0.0, "H2": 0.0}}, {"state": "HF", "formula": "HF", "bonded_neighbours_Å": {"H1": "F2 0.92"}, "bader_charges_e": {"H1": 0.72, "F2": -0.72}}, {"state": "the surface without its Al atom and 3 F", "formula": "Al₄₇F₁₄₁", "other_starts_relaxed_by_dft_lie_higher_by_eV": [0.11, 0.18, 0.31], "bonded_neighbours_Å": {"F100": "Al14 1.70", "F101": "Al17 1.64", "Al35": "F176 1.64, F146 1.74, F91 1.78, F103 1.85, F141 1.87", "Al15": "F174 1.64, F98 1.77, F97 1.80, F99 1.82, F137 1.84", "Al17": "F101 1.64, F60 1.76, F114 1.81, F64 1.83, F102 1.83", "Al44": "F179 1.64, F171 1.72, F166 1.77, F167 1.85, F172 1.88", "F99": "Al43 1.78, Al15 1.82", "Al43": "F170 1.73, F168 1.75, F172 1.76, F169 1.77, F99 1.78"}, "gap_eV": {"r²SCAN+rVV10": 6.02, "HSE06-D3(BJ)": 7.42}, "dipole_e_Å": 0.46, "positions_Å": "Al15 11.12 7.30 14.75; Al17 10.87 0.34 14.80; Al35 7.53 3.87 14.70; Al43 14.56 7.33 14.50; Al44 14.53 3.80 14.86; F99 12.89 7.02 15.03; F100 10.51 4.28 12.85; F101 11.01 1.89 15.33"}, {"state": "AlHF₂", "formula": "AlHF₂", "bonded_neighbours_Å": {"Al1": "H2 1.56, F4 1.64, F3 1.64"}, "bader_charges_e": {"Al1": 2.47, "H2": -0.71, "F3": -0.88, "F4": -0.88}, "homo_lumo_gap_eV": {"r²SCAN+rVV10": 7.74, "HSE06-D3(BJ)": 8.41}, "positions_Å": "Al1 7.79 8.23 8.02; H2 7.16 8.64 9.38; F3 8.86 6.99 7.92; F4 7.42 9.01 6.63"}, {"state": "AlF₃", "formula": "AlF₃", "bonded_neighbours_Å": {"Al1": "F4 1.63, F3 1.63, F2 1.63"}, "bader_charges_e": {"Al1": 2.6, "F4": -0.87}}, {"state": "the surface without its Al atom and 3 F, with its other metal atoms free to change sites", "formula": "Al₄₇F₁₄₁", "other_starts_relaxed_by_dft_lie_higher_by_eV": [0.34, 0.46, 0.76, 0.89], "bonded_neighbours_Å": {"Al44": "F101 1.77, F100 1.78, F99 1.81, F91 1.90, F102 1.93, F142 1.97", "F102": "Al17 1.89, Al44 1.93", "F99": "Al44 1.81, Al15 1.90", "F100": "Al44 1.78, Al14 1.80", "F101": "Al44 1.77, Al35 1.84", "Al35": "F177 1.63, F175 1.81, F104 1.82, F178 1.83, F101 1.84", "Al16": "F136 1.76, F149 1.78, F105 1.80, F178 1.82, F104 1.82, F103 1.83", "Al33": "F171 1.63, F148 1.77, F147 1.80, F172 1.81, F166 1.89"}, "gap_eV": {"r²SCAN+rVV10": 6.68, "HSE06-D3(BJ)": 8.1}, "dipole_e_Å": 0.27}, {"state": "(AlHF₂)₂", "formula": "Al₂H₂F₄", "bonded_neighbours_Å": {"Al1": "H2 1.55, F3 1.64, F4 1.81, F8 1.81", "Al5": "H6 1.55, F7 1.64, F4 1.81, F8 1.81"}, "bader_charges_e": {"Al1": 2.51, "Al5": 2.51, "H6": -0.73, "F8": -0.91}}, {"state": "SiH₄", "formula": "SiH₄", "bonded_neighbours_Å": {"Si1": "H2 1.48, H4 1.48, H3 1.48, H5 1.48"}, "bader_charges_e": {"Si1": 2.77, "H5": -0.69}}, {"state": "SiH₃F", "formula": "SiH₃F", "bonded_neighbours_Å": {"Si1": "H3 1.48, H2 1.48, H4 1.48, F5 1.60"}, "bader_charges_e": {"Si1": 2.96, "H4": -0.7, "F5": -0.87}}]}, "run_times": ["r²SCAN+rVV10 relaxation in our DFT code, with the learned potential PET-MAD choosing the steps, 14 runs (188 to 192 atoms): 57 to 247 s each on 16 vCPUs (AMD EPYC, AMD EPYC 9755, Intel Xeon, Intel Xeon 6975P-C).", "r²SCAN+rVV10 single point in our DFT code, with a search for lower electronic states, 14 runs (188 to 192 atoms): 75 to 432 s each on 16 vCPUs (AMD EPYC, AMD EPYC 9755, Intel Xeon, Intel Xeon 6975P-C).", "search for low forms with the learned potential PET-MAD and D3(BJ), 3 runs (188 to 192 atoms): 2,957 to 7,490 s each on 16 vCPUs (AMD EPYC).", "search for low forms with the learned potential PET-MAD and D3(BJ), 3 runs (188 to 192 atoms): 2,976 to 3,801 s each on 32 vCPUs (AMD EPYC).", "rev-vdW-DF2 single point in our DFT code, with a search for lower electronic states, 4 runs (188 to 192 atoms): 57 to 162 s each on 16 vCPUs (AMD EPYC, AMD EPYC 9755).", "RPBE single point in our DFT code, with a search for lower electronic states, 4 runs (188 to 192 atoms): 40 to 109 s each on 16 vCPUs (AMD EPYC, AMD EPYC 9755, Intel Xeon).", "HSE06-D3(BJ) single point in our DFT code, with a search for lower electronic states, 2 runs (188 to 192 atoms): 16 to 24 s each on one H200.", "ωB97M-V single point in our DFT code, with a search for lower electronic states, 2 runs (188 to 192 atoms): 45 to 52 s each on one H200.", "HSE06-D3(BJ) single point in our DFT code, with a search for lower electronic states (192 atoms): 865 s on 16 vCPUs (AMD EPYC).", "a run of our DFT code that needed more memory (192 atoms): 504 s on 16 vCPUs (AMD EPYC).", "ωB97M-V single point in our DFT code, with a search for lower electronic states (192 atoms): 2,423 s on 32 vCPUs (Intel Xeon).", "search for a molecule's low forms with the learned potential OrbMol-v2, 7 runs (2 to 7 atoms): 13 to 25 s each on 8 vCPUs (AMD EPYC).", "r²SCAN+rVV10 relaxation of a molecule in our DFT code, with the learned potential OrbMol-v2 choosing the steps, 7 runs (2 to 8 atoms): 10 to 87 s each on 16 vCPUs (AMD EPYC, Intel Xeon).", "r²SCAN+rVV10 single point of a molecule in our DFT code, with a search for lower electronic states, 7 runs (2 to 8 atoms): 29 to 86 s each on 8 vCPUs (AMD EPYC, Intel Xeon).", "rev-vdW-DF2 single point of a molecule in our DFT code, with a search for lower electronic states, 7 runs (2 to 8 atoms): 16 to 55 s each on 8 vCPUs (AMD EPYC, Intel Xeon).", "RPBE single point of a molecule in our DFT code, with a search for lower electronic states, 7 runs (2 to 8 atoms): 8 to 28 s each on 8 vCPUs (AMD EPYC, Intel Xeon).", "HSE06-D3(BJ) single point of a molecule in our DFT code, with a search for lower electronic states, 6 runs (2 to 5 atoms): 19 to 44 s each on 8 vCPUs (AMD EPYC, Intel Xeon).", "ωB97M-V single point of a molecule in our DFT code, with a search for lower electronic states, 6 runs (2 to 5 atoms): 63 to 215 s each on 8 vCPUs (AMD EPYC, Intel Xeon).", "HSE06-D3(BJ) single point in our DFT code, with a search for lower electronic states (188 atoms): 29 s on one H100.", "ωB97M-V single point in our DFT code, with a search for lower electronic states (188 atoms): 46 s on one H100.", "HSE06-D3(BJ) single point of a molecule in our DFT code, with a search for lower electronic states (8 atoms): 63 s on 16 vCPUs (Intel Xeon).", "ωB97M-V single point of a molecule in our DFT code, with a search for lower electronic states (8 atoms): 120 s on 16 vCPUs (AMD EPYC).", "r²SCAN+rVV10 single point of the bulk crystal in our DFT code, with a search for lower electronic states (8 atoms): 4 s on 16 vCPUs (AMD EPYC).", "rev-vdW-DF2 single point of the bulk crystal in our DFT code, with a search for lower electronic states (8 atoms): 4 s on 16 vCPUs (AMD EPYC).", "RPBE single point of the bulk crystal in our DFT code, with a search for lower electronic states (8 atoms): 3 s on 16 vCPUs (AMD EPYC).", "HSE06-D3(BJ) single point of the bulk crystal in our DFT code, with a search for lower electronic states (8 atoms): 42 s on 16 vCPUs (AMD EPYC).", "ωB97M-V single point of the bulk crystal in our DFT code, with a search for lower electronic states (8 atoms): 23 s on one H200."]}